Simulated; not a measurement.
{"formula": "NiRh3Ga2", "space_group": "P4/mmm", "property": "Bader charges", "method": {"name": "r²SCAN, with Bader's analysis of the density", "program": "our DFT code", "known_error": "In our tests on over 100 crystals, our DFT code's and VASP's mean charges of an element differed by 0.01 e in the median, and by about 0.3 e at most, in perchlorates, where our DFT code's match a calculation with all the electrons."}, "notes": ["Sites are numbered by element in the order of the structure's list, and are given only where an element's atoms differ by 0.05 e or more.", "A Bader charge is not an oxidation state: in a salt it's usually smaller, and in an alloy it also counts how the atoms share the space.", "Our own script averages the atoms' charges, and gives any maximum of the density on a bond between two like atoms of a non-metal or metalloid to those atoms.", "Electrons between the atoms, as in an electride, count as an atom's unless the density has a maximum there.", "The remaining notes are on the crystal's structure and ground state.", "r²SCAN can give a metal moments that are too large, or that the real one lacks, and can choose the wrong order."], "structure": {"cell": {"a": 2.989, "c": 8.843}, "sites": [["Ni", "1a", 0, 0, 0], ["Rh", "1d", 0.5, 0.5, 0.5], ["Rh", "2h", 0.5, 0.5, 0.1645], ["Ga", "2g", 0, 0, 0.3263]], "relaxed_in": "r²SCAN", "starting_structure": "a calculated one from the Alexandria database"}, "values": {"mean_charges_e": {"Ni": 0.28, "Rh": -0.54, "Ga": 0.67}, "charges_of_unlike_sites_e": {"Rh1": -0.64, "Rh2": -0.49}, "mean_basin_volumes_Å3": {"Ni": 10.4, "Rh": 15.8, "Ga": 10.6}}, "ground_state": {"method": "r²SCAN", "program": "our DFT code", "energy_above_hull_meV_per_atom": 52, "magnetic_order": "ferromagnetic"}, "notes_on_the_results": {"notes": ["The remaining notes are on the crystal's structure and ground state.", "The crystal lies 52 meV per atom above another structure of this formula, one built by analogy with a form of TmRh₃Ga₂, in space group P-3m1."]}, "run_times": {"this_property": ["Our DFT code, r²SCAN single point with Bader charges (6 atoms, 1,152 k-points, spin-polarised): 67 s on 4 vCPUs (AMD EPYC)."]}}